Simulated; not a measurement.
{"formula": "YMg4Au2", "space_group": "P4_2/mnm", "property": "plasma frequency and Fermi velocity", "method": {"name": "r²SCAN", "program": "The DFT code and BoltzTraP2 26.3.1", "known_error": "In our tests on 28 metals, its plasma frequencies missed the measured ones by 13% in the median and were mostly too high, most of all in the magnets Fe and FeSn, at 1.7 and 2.6 times the measured."}, "notes": ["BoltzTraP2 interpolated the bands from 476 irreducible k-points. The sums over the Fermi surface are at 300 K, without spin–orbit coupling. The plasma frequency is Drude's, unscreened. All electrons are taken to have one mean free path λ, which isn't calculated. Correlations that make electrons heavier are left out."], "values": {"plasma_frequency_eV": 4.54, "rms_fermi_velocity_1e5_m_per_s": 5.42, "resistivity_times_mean_free_path_1e-16_ohm_m2": 14.2, "lowest_plasma_frequency_eV": 3.93, "highest_plasma_frequency_eV": 5.56, "resistivity_times_mean_free_path_along_best_axis_1e-16_ohm_m2": 10.5, "resistivity_times_mean_free_path_along_worst_axis_1e-16_ohm_m2": 17.4}, "structure": {"cell": {"a": 8.566, "c": 4.098}, "sites": [["Y", "2a", 0, 0, 0], ["Mg", "8i", 0.1665, 0.592, 0], ["Au", "4f", 0.3052, 0.3052, 0]], "relaxed_in": "r²SCAN", "starting_structure": "a calculated one from the Alexandria database"}, "ground_state": {"method": "r²SCAN", "program": "dft", "energy_above_hull_meV_per_atom": 44, "magnetic_order": "none"}, "notes_on_the_results": {"notes": ["The plasma frequency is 3.93 eV in the ab plane and 5.56 along c, with a root mean square of 4.54. On their own k-mesh, these sums have 0.58 states per eV and atom at the Fermi level.", "The resistivity times λ is 17.4 × 10⁻¹⁶ Ω m² in the ab plane and 10.5 along c, with a harmonic mean of 14.2."]}, "run_times": {"this_property": ["r²SCAN single point with band energies, 7 runs (14 atoms, 160 k-points): from 6 s (bands at 40 k-points) to 25 s (bands at 320 k-points) on 16 vCPUs (AMD EPYC), summing to 1.9 min.", "BoltzTraP2, band interpolation and Boltzmann transport, 4 runs (14 atoms, 9 bands): from 4 s (40 irreducible k-points) to 8 s (476 irreducible k-points) on 4 vCPUs (Intel Xeon), summing to 25 s.", "Together these used 33 vCPU-minutes."]}}